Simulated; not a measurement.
{"formula": "MgZn3O4", "space_group": "Cm", "property": "Bader charges", "method": {"name": "r²SCAN, with Bader's analysis of the density", "program": "our DFT code", "known_error": "In our tests on over 100 crystals, our DFT code's and VASP's mean charges of an element differed by 0.01 e in the median, and by about 0.3 e at most, in perchlorates, where our DFT code's match a calculation with all the electrons."}, "notes": ["Sites are numbered by element in the order of the structure's list, and are given only where an element's atoms differ by 0.05 e or more.", "A Bader charge is not an oxidation state: in a salt it's usually smaller, and in an alloy it also counts how the atoms share the space.", "Our own script averages the atoms' charges, and gives any maximum of the density on a bond between two like atoms of a non-metal or metalloid to those atoms.", "The remaining notes are on the crystal's structure and ground state.", "The gap of an oxide of Zn, Cd, In or tetravalent Sn in r²SCAN is often half the real one."], "values": {"mean_charges_e": {"Mg": 1.74, "Zn": 1.27, "O": -1.39}, "charges_of_unlike_sites_e": {"O1": -1.39, "O2": -1.3, "O3": -1.49, "O4": -1.38}, "mean_basin_volumes_Å3": {"Mg": 5.0, "Zn": 10.6, "O": 14.4}}, "structure": {"cell": {"a": 11.784, "b": 3.25, "c": 5.609, "beta": 118.43}, "sites": [["Mg", "2a", 0, 0, 0], ["Zn", "2a", 0.2474, 0, 0.9094], ["Zn", "2a", 0.4985, 0, 0.495], ["Zn", "2a", 0.7481, 0, 0.4147], ["O", "2a", 0.0565, 0, 0.7219], ["O", "2a", 0.3064, 0, 0.3042], ["O", "2a", 0.5571, 0, 0.2204], ["O", "2a", 0.8096, 0, 0.8084]], "relaxed_in": "r²SCAN", "starting_structure": "a calculated one from the Materials Project"}, "ground_state": {"method": "r²SCAN", "program": "our DFT code", "energy_above_hull_meV_per_atom": 25, "magnetic_order": "none"}, "run_times": {"this_property": ["Our DFT code, r²SCAN single point with Bader charges (8 atoms, 384 k-points): 20 s on 4 vCPUs (AMD EPYC)."]}}